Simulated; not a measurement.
{"subject": "AlSb with Cd on 6.25% of the Al sites (1.1×10²¹ cm⁻³)", "series": ["Dopants on 6.25% of the Al sites of AlSb (1.1×10²¹ cm⁻³)", "Cd on Al in AlSb"], "host": {"name": "AlSb", "space_group": "F-43m", "conventional_vectors_ang": {"a": [6.158, 0.0, 0.0], "b": [0.0, 0.0, 6.158], "c": [0.0, -6.158, 0.0]}, "about": "Its lattice was relaxed beforehand in our DFT code, with r²SCAN+rVV10.", "conduction_edge_at": "0.88 of the way from Γ to X", "valence_edge_at": "Γ"}, "cell": {"about": "One neutral dopant in a periodic cell with the undoped lattice, so the dopants form an ordered array, all of them substitutional, with no pairs, clusters or compensating defects. It doesn't show whether so much can be dissolved, or how much of it would be active in a real sample. In particular, one neutral dopant can't form a negative DX centre by taking another's electron.", "formula": "Al15Sb16Cd", "nearest_dopants_apart_ang": 10.7, "vectors_ang": [[-6.158, 6.158, 6.158], [6.158, -6.158, 6.158], [6.158, 6.158, -6.158]]}, "structure": {"method": "r²SCAN in VASP 6.6.1 (our patched build), on a k-mesh of 3×3×3, through Γ, with our own optimiser. PBEsol first relaxed 6 starts with no symmetry in a cell of 64 atoms: the dopant on its site, with its neighbours moved out or in, with a bond broken in either of two ways, and shaken. r²SCAN then relaxed the lowest few there, each with the symmetry that it nearly had, and the best once more with no symmetry and a bond stretched. The lowest, and up to three others that might be lower at this concentration, were then relaxed in this cell. A form with less symmetry is taken only if it's lower by about 0.03 eV. In r²SCAN, a dopant whose valence differs from the replaced atom's began with a moment, and unless one is given lost it, or was lower without it. A hybrid's own relaxation, which wasn't run, might trap a carrier that this leaves free.", "site": "Al site, beside 4 Sb", "point_group": "-43m", "keeps_the_site's_symmetry": true, "dopant's_move_ang": 0.0, "bonds_ang": ["Sb 2.761", "Sb 2.761", "Sb 2.761", "Sb 2.761"], "the_replaced_atom's_bonds_ang": ["Sb 2.667", "Sb 2.667", "Sb 2.667", "Sb 2.667"], "atoms_near_the_dopant_ang": ["Cd 0.000 0.000 0.000", "Sb 1.594 -1.594 -1.594", "Sb -1.594 -1.594 1.594", "Sb -1.594 1.594 -1.594", "Sb 1.594 1.594 1.594"]}, "lattice_strain": {"method": "r²SCAN in VASP 6.6.1 (our patched build): the doped cell's stress, less the undoped cell's and corrected for the plane waves' cutoff and the forces left on its atoms, over the host's stiffness. This is the strain that would free the cell, to first order, averaged over the dopant's orientations. It includes the free carriers' own effect. The bands below are at the undoped lattice, and the gap's further change is the undoped host's under this strain, in r²SCAN.", "known_error": "Against measured lattices, for 17 dopants in Si, Ge, diamond, GaAs, GaSb and two oxides, the median error in the strain over the dopants' density was 0.25 Å³, or 9%, with every sign right, which passed our check. In those oxides, Nb's in SrTiO₃ was 1% too large, and Sn's in In₂O₃ 37% too small. It has no layered host.", "mean_linear_strain_percent": 0.263, "linear_strain_over_the_dopants'_density_ang3": 2.46, "gap's_further_change_eV": 0.011}, "bands": {"method": "Each method is a self-consistent run in VASP 6.6.1 (our patched build) on the structure above, with a Gaussian smearing of 0.08 eV and no spin–orbit coupling. Our own script unfolds its orbitals by projecting them on the host's Bloch states. A doped cell's band edge is where most of the weight of the host's edge state has gone, so the dopant's own states may lie in the gap beyond it. Where the dopant splits degenerate states, an edge or valley is the mean of those that fold onto one k-point of the cell. Changes are from the same cell with no dopant, and an edge's own shift is against the mean potential at the cores of the host's atoms beyond the dopant's neighbours. A share on an atom is that of the weight within all the atoms' spheres. Carriers count as free where over half of their orbital (or 35%, if that gives a whole number of them) lies on the host's few states nearest the edge, or nearly all on its nearest dozen, and the edge itself holds some. Two filled orbitals that share one such state evenly count as one. The plane waves reach 330 eV, with the PAW files Al_GW, Cd_GW and Sb_GW. The undoped host's Fermi surface for that many carriers comes from fine k-meshes of its primitive cell, in the same method, at 0 K, and gives the rigid bands' values. The unfolded band's shift and slope at 4 pairs of k-points then give the values with the dopant, and those with the same carriers in a uniform background in its place. Those points lie away from the array's Bragg planes, on HSE06's surface for the nearest of 0.5, 1, 2 or 3 carriers in the cell. An ordered array also slows an orbital just by mixing in the host's states that it folds nearby, as a random alloy wouldn't. So the slope is divided by that which the same mixture of up to 14 of the nearest would have in the rigid bands. The Fermi level and the edges keep the array's repulsion between those states, except among nearly level ones, whose mean is taken. The optical mass is ne²/ε₀ωp², with ωp unscreened, so a measured plasma edge lies lower by about √ε∞. It has no enhancement by phonons. None of these functionals has the carriers' dynamical screening, which narrows a real doped crystal's gap, and only the hybrid has part of their exchange. The array folds host states near the valence edge onto each other, and the dopant's self-consistent potential mixes them. The scattering potential is the root-mean-square matrix element between those that first become nearly level, about 0.22 eV from the edge and 0.72 Å⁻¹ apart, times the cell's volume. Where a second band is nearly level at the same wavevector, the mean includes the element with it too, which may be zero by symmetry. In the Born approximation the rate of scattering between them goes as its square. It isn't a mobility, and says nothing of scattering between other states. It's left out where the dopant mixes them strongly with further levels.", "known_error": "The masses missed our check against measured plasma energies: for 10 pairs of host and dopant, HSE06's median error was 32%, and the meta-GGAs' 19 to 34%. In HSE06, Mo in In₂O₃ got no mass, and counts as a miss. P in Ge was within 1%, Sn in In₂O₃ about 10% too light, C in GaAs 45% too heavy, and Nb in SrTiO₃ 65% too light. Two labs' masses for Al in ZnO themselves differ by a factor of 1.8. The rise of the absorption edge, or of the Fermi level over the valence edge, missed our check: for 10 donors in oxides and GaN, HSE06's was always above the measured one, by a median of 0.24 eV, or 82%, and the meta-GGAs' by 0.23 to 0.29 eV. It had the right order in 39 of the 41 pairs of one lab's samples that differ by over 0.05 eV. The gap's narrowing by carriers missed our check: for Si in β-Ga₂O₃ and Zn in GaAs, HSE06 gave only about 12% of that inferred from measurements, and the meta-GGAs about 5%. In our tests on F in ZnO and Al in Si, a cutoff of 620 eV with finer grids moved the meta-GGAs' change of gap, Fermi level and mass by at most 1%. For Al in 54 atoms of Si, a finer k-mesh moved HSE06's by 3%, 1% and under 1%. The array's shape matters. For 147 dopants in two shapes of cell, scaled to one concentration, r²SCAN's change of gap differed by a median of 0.012 eV (28% of it), and for one in ten by over 0.04 eV, or more than its own size. Between two shapes of cell, for 120 donors and acceptors in r²SCAN, the dopant's effect on the Fermi level differed by a median of 0.006 eV (2% of its depth), and for one in ten by over 0.04 eV (9%). Its effect on the mass differed by under 4% of the mass for nine in ten.", "HSE06, a screened hybrid": {"k_mesh": "2×2×2, shifted off Γ", "spin": "It was run without spin.", "outcome": "Each dopant gives 1 free hole to the host's valence band, or 1.1×10²¹ cm⁻³.", "undoped_gap_eV": 1.738, "gap_change_eV": -0.086, "conduction_edge": {"shift_eV": 0.082, "weight_kept_percent": 97, "on_the_dopant_percent": 2.3}, "valence_edge": {"shift_eV": 0.168, "weight_kept_percent": 91, "on_the_dopant_percent": 3.2, "split_between": [{"shift_eV": -0.704, "weight_percent": 7}, {"shift_eV": 0.168, "weight_percent": 91}]}, "next_valleys": [{"band": "conduction", "at": "L", "from_the_edge_when_undoped_eV": 0.191, "change_eV": 0.027}, {"band": "conduction", "at": "Γ", "from_the_edge_when_undoped_eV": 0.524, "change_eV": 0.028}], "free_holes": {"with_the_dopant": {"fermi_level_below_the_valence_edge_eV": 0.246, "fermi_level_below_the_conduction_edge_eV": 1.898, "optical_mass_in_electron_masses": 0.433, "unscreened_plasma_energy_eV": 1.85}, "undoped_in_a_uniform_background": {"gap_change_eV": 0.01, "fermi_level_below_the_valence_edge_eV": 0.28, "optical_mass_in_electron_masses": 0.431, "unscreened_plasma_energy_eV": 1.85}, "undoped_with_rigid_bands": {"fermi_level_below_the_valence_edge_eV": 0.277, "optical_mass_in_electron_masses": 0.431, "unscreened_plasma_energy_eV": 1.85, "states_at_the_fermi_level_per_eV_cm3": 6.1e+21}}, "band_at_the_fermi_surface": {"slope_over_the_undoped_band's": 0.99, "at_each_pair_of_k_points": [1.0, 1.01, 0.99, 0.99], "with_only_the_seven_nearest_put_down_to_the_array": 0.98, "with_the_array's_own_slowing": 0.91, "weight_kept_percent": 75, "on_the_dopant_percent": 4.3, "mostly_in_its_shell": "p", "on_the_replaced_atom_when_undoped_percent": 0.9}, "scattering_potential_for_holes_eV_ang3": 120.0}, "r²SCAN, a meta-GGA": {"k_mesh": "6×6×6, shifted off Γ", "spin": "It was started with a moment, and lost it.", "outcome": "Each dopant gives 1 free hole to the host's valence band, or 1.1×10²¹ cm⁻³.", "undoped_gap_eV": 1.469, "gap_change_eV": -0.069, "conduction_edge": {"shift_eV": 0.095, "weight_kept_percent": 97, "on_the_dopant_percent": 2.3}, "valence_edge": {"shift_eV": 0.164, "weight_kept_percent": 90, "on_the_dopant_percent": 3.5, "split_between": [{"shift_eV": -0.663, "weight_percent": 8}, {"shift_eV": 0.164, "weight_percent": 90}]}, "next_valleys": [{"band": "conduction", "at": "L", "from_the_edge_when_undoped_eV": 0.229, "change_eV": 0.023}, {"band": "conduction", "at": "Γ", "from_the_edge_when_undoped_eV": 0.626, "change_eV": 0.006}], "free_holes": {"with_the_dopant": {"fermi_level_below_the_valence_edge_eV": 0.238, "fermi_level_below_the_conduction_edge_eV": 1.638, "optical_mass_in_electron_masses": 0.445, "unscreened_plasma_energy_eV": 1.82}, "undoped_in_a_uniform_background": {"gap_change_eV": 0.034, "fermi_level_below_the_valence_edge_eV": 0.271, "optical_mass_in_electron_masses": 0.44, "unscreened_plasma_energy_eV": 1.83}, "undoped_with_rigid_bands": {"fermi_level_below_the_valence_edge_eV": 0.272, "optical_mass_in_electron_masses": 0.437, "unscreened_plasma_energy_eV": 1.84, "states_at_the_fermi_level_per_eV_cm3": 6.2e+21}, "rigid_bands'_change_with_spin_orbit_coupling": {"fermi_level's_depth_eV": 0.159, "optical_mass_percent": 29}}, "band_at_the_fermi_surface": {"slope_over_the_undoped_band's": 0.98, "at_each_pair_of_k_points": [0.99, 0.99, 0.97, 0.97], "with_only_the_seven_nearest_put_down_to_the_array": 0.97, "with_the_array's_own_slowing": 0.89, "weight_kept_percent": 73, "on_the_dopant_percent": 4.6, "mostly_in_its_shell": "p", "on_the_replaced_atom_when_undoped_percent": 0.9}, "scattering_potential_for_holes_eV_ang3": 120.0}, "TASK, a meta-GGA made for band gaps": {"k_mesh": "6×6×6, shifted off Γ", "spin": "It was started with a moment, and lost it.", "outcome": "Each dopant gives 1 free hole to the host's valence band, or 1.1×10²¹ cm⁻³.", "undoped_gap_eV": 2.083, "gap_change_eV": -0.091, "conduction_edge": {"shift_eV": 0.094, "weight_kept_percent": 97, "on_the_dopant_percent": 2.3}, "valence_edge": {"shift_eV": 0.184, "weight_kept_percent": 89, "on_the_dopant_percent": 3.6, "split_between": [{"shift_eV": -0.695, "weight_percent": 9}, {"shift_eV": 0.184, "weight_percent": 89}]}, "next_valleys": [{"band": "conduction", "at": "L", "from_the_edge_when_undoped_eV": 0.373, "change_eV": 0.014}, {"band": "conduction", "at": "Γ", "from_the_edge_when_undoped_eV": 0.956, "change_eV": -0.022}], "free_holes": {"with_the_dopant": {"fermi_level_below_the_valence_edge_eV": 0.242, "fermi_level_below_the_conduction_edge_eV": 2.234, "optical_mass_in_electron_masses": 0.44, "unscreened_plasma_energy_eV": 1.83}, "undoped_in_a_uniform_background": {"gap_change_eV": 0.039, "fermi_level_below_the_valence_edge_eV": 0.283, "optical_mass_in_electron_masses": 0.432, "unscreened_plasma_energy_eV": 1.85}, "undoped_with_rigid_bands": {"fermi_level_below_the_valence_edge_eV": 0.283, "optical_mass_in_electron_masses": 0.43, "unscreened_plasma_energy_eV": 1.85, "states_at_the_fermi_level_per_eV_cm3": 5.9e+21}}, "band_at_the_fermi_surface": {"slope_over_the_undoped_band's": 0.98, "at_each_pair_of_k_points": [0.99, 0.99, 0.97, 0.97], "with_only_the_seven_nearest_put_down_to_the_array": 0.96, "with_the_array's_own_slowing": 0.88, "weight_kept_percent": 72, "on_the_dopant_percent": 5.0, "mostly_in_its_shell": "p", "on_the_replaced_atom_when_undoped_percent": 0.8}, "scattering_potential_for_holes_eV_ang3": 130.0}, "LAK, a meta-GGA made for gaps and bonding": {"k_mesh": "6×6×6, shifted off Γ", "spin": "It was started with a moment, and lost it.", "outcome": "Each dopant gives 1 free hole to the host's valence band, or 1.1×10²¹ cm⁻³.", "undoped_gap_eV": 1.645, "gap_change_eV": -0.092, "conduction_edge": {"shift_eV": 0.094, "weight_kept_percent": 98, "on_the_dopant_percent": 2.2}, "valence_edge": {"shift_eV": 0.186, "weight_kept_percent": 89, "on_the_dopant_percent": 3.9, "split_between": [{"shift_eV": -0.656, "weight_percent": 9}, {"shift_eV": 0.186, "weight_percent": 88}]}, "next_valleys": [{"band": "conduction", "at": "L", "from_the_edge_when_undoped_eV": 0.216, "change_eV": 0.024}, {"band": "conduction", "at": "Γ", "from_the_edge_when_undoped_eV": 0.706, "change_eV": -0.005}], "free_holes": {"with_the_dopant": {"fermi_level_below_the_valence_edge_eV": 0.242, "fermi_level_below_the_conduction_edge_eV": 1.795, "optical_mass_in_electron_masses": 0.451, "unscreened_plasma_energy_eV": 1.81}, "undoped_in_a_uniform_background": {"gap_change_eV": 0.028, "fermi_level_below_the_valence_edge_eV": 0.28, "optical_mass_in_electron_masses": 0.443, "unscreened_plasma_energy_eV": 1.83}, "undoped_with_rigid_bands": {"fermi_level_below_the_valence_edge_eV": 0.281, "optical_mass_in_electron_masses": 0.44, "unscreened_plasma_energy_eV": 1.83, "states_at_the_fermi_level_per_eV_cm3": 6.1e+21}}, "band_at_the_fermi_surface": {"slope_over_the_undoped_band's": 0.98, "at_each_pair_of_k_points": [0.99, 0.99, 0.97, 0.97], "with_only_the_seven_nearest_put_down_to_the_array": 0.96, "with_the_array's_own_slowing": 0.87, "weight_kept_percent": 71, "on_the_dopant_percent": 5.2, "mostly_in_its_shell": "p", "on_the_replaced_atom_when_undoped_percent": 1.0}, "scattering_potential_for_holes_eV_ang3": 130.0}, "agreement": "The methods agree on the number of free carriers. At the undoped lattice the gap narrows in HSE06, r²SCAN, TASK and LAK. Against the rigid bands', the optical mass changes by no more than 8% in HSE06, r²SCAN, TASK and LAK."}, "run_times": ["PBEsol relaxation of a doped cell in VASP, 6 runs (64 atoms): 166 to 476 s each on 8 vCPUs (AMD EPYC).", "r²SCAN relaxation of a doped cell in VASP (64 atoms): 327 s on 16 vCPUs (AMD EPYC).", "r²SCAN relaxation of a doped cell in VASP (64 atoms): 1,091 s on 32 vCPUs (Intel Xeon).", "r²SCAN relaxation of a doped cell in VASP, 2 runs (32 atoms): 215 to 318 s each on 8 vCPUs (AMD EPYC).", "r²SCAN bands of the doped cell in VASP, 2 runs (32 atoms): 366 to 713 s each on 16 vCPUs (AMD EPYC).", "r²SCAN stress of the doped cell in VASP (32 atoms): 1,260 s on 16 vCPUs (AMD EPYC).", "r²SCAN stress of the undoped cell in VASP (32 atoms): 611 s on 8 vCPUs (AMD EPYC).", "r²SCAN bands of the undoped cell in VASP (32 atoms): 302 s on 16 vCPUs (AMD EPYC).", "r²SCAN bands of the undoped cell with carriers in a uniform background in VASP (32 atoms): 329 s on 16 vCPUs (AMD EPYC).", "TASK bands of the doped cell in VASP (32 atoms): 685 s on 16 vCPUs (AMD EPYC).", "TASK bands of the undoped cell in VASP (32 atoms): 342 s on 16 vCPUs (AMD EPYC).", "TASK bands of the undoped cell with carriers in a uniform background in VASP (32 atoms): 441 s on 16 vCPUs (Intel Xeon).", "LAK bands of the doped cell in VASP (32 atoms): 533 s on 16 vCPUs (AMD EPYC).", "LAK bands of the undoped cell in VASP (32 atoms): 351 s on 16 vCPUs (AMD EPYC).", "LAK bands of the undoped cell with carriers in a uniform background in VASP (32 atoms): 419 s on 16 vCPUs (AMD EPYC).", "HSE06 bands of the doped cell in VASP (32 atoms): 834 s on 16 vCPUs (AMD EPYC).", "HSE06 bands of the undoped cell in VASP (32 atoms): 837 s on 16 vCPUs (AMD EPYC).", "HSE06 bands of the undoped cell with carriers in a uniform background in VASP (32 atoms): 1,034 s on 16 vCPUs (Intel Xeon)."]}